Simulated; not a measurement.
{"formula": "KSi", "space_group": "I4_1/acd", "property": "electric field gradients and quadrupole couplings", "method": {"name": "r²SCAN", "program": "dft", "known_error": "In our tests on 74 crystals, 83 quadrupole couplings of various elements lay typically 10% from the measured ones, and within 25% four times in five, though small ones can be far off."}, "notes": ["The gradients are for atoms at rest. Vzz is the tensor's principal value of largest size. A coupling is the size of eQVzz/h, for the isotope's tabulated quadrupole moment Q (Stone, IAEA, INDC(NDS)-0833, 2021). A site's number counts its element's sites in the structure's order.", "The remaining notes are on the crystal's structure and ground state.", "A real form can lie above another if it is made at high pressure or temperature. DFT can also misrank two forms, as r²SCAN puts rutile above anatase, and hcp Co above bcc.", "The gap in r²SCAN is typically 20 to 30% too narrow, by our tests."], "caution": "The crystal's structure or ground state is in some doubt; see the notes after the results.", "structure": {"origin_choice": 2, "cell": {"a": 10.585, "c": 17.207}, "sites": [["K", "16e", 0.1427, 0, 0.25], ["K", "16f", 0.1221, 0.3721, 0.125], ["Si", "32g", 0.0614, 0.1531, 0.4242]], "relaxed_in": "r²SCAN", "starting_structure": "a calculated one from the Materials Project"}, "values": {"sites": {"K1": {"Vzz_1e21_V_per_m2": -1.8, "asymmetry": 0.76, "Vzz_axis": "towards a neighbouring Si", "isotope": "39K", "quadrupole_coupling_size_MHz": 2.63, "highest_NQR_line_MHz": 1.44}, "K2": {"Vzz_1e21_V_per_m2": 2.87, "asymmetry": 0.29, "Vzz_axis": "at right angles to c (towards a neighbouring K)", "isotope": "39K", "quadrupole_coupling_size_MHz": 4.19, "highest_NQR_line_MHz": 2.12}, "Si": {"Vzz_1e21_V_per_m2": -1.22, "asymmetry": 0.68}}}, "ground_state": {"method": "r²SCAN", "program": "dft", "energy_above_hull_meV_per_atom": 15, "magnetic_order": "none"}, "notes_on_the_results": {"notes": ["The remaining notes are on the crystal's structure and ground state.", "The crystal lies 15 meV per atom above another structure of this formula, a measured one (COD 8102921) in space group P-43n."]}, "run_times": {"this_property": ["r²SCAN single point with electric field gradients (32 atoms, 75 k-points): 8 s on 16 vCPUs (AMD EPYC)."]}}